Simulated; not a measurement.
{"formula": "MgAg", "space_group": "Pm-3m", "property": "relaxed structure and ground state", "method": {"name": "BLYP", "program": "dft", "in_general": "The crystal is relaxed with density functional theory in a plane-wave PAW code, using BLYP, a GGA functional, with spin. DFT starts from a learned potential's guess (PET-MAD or PET-OMat) where that lies near the starting structure, and from the starting structure too where the guess goes far. A few collinear magnetic orders are tried wherever a moment survives, and the relaxation keeps the starting symmetry unless such an order lowers it. All this is at 0 K, for perfectly ordered crystals, without zero-point energy, spin–orbit coupling, a Hubbard U or long-range dispersion forces."}, "structure": {"cell": {"a": 3.379}, "sites": [["Mg", "1a", 0, 0, 0], ["Ag", "1b", 0.5, 0.5, 0.5]], "relaxed_in": "BLYP", "starting_structure": "a measured one from the Crystallography Open Database", "before_relaxation": {"space_group": "Pm-3m", "cell": {"a": 3.311}, "sites": [["Mg", "1a", 0, 0, 0], ["Ag", "1b", 0.5, 0.5, 0.5]]}}, "values": {"volume_Å3_per_atom": 19.28, "density_g_per_cm3": 5.69, "formation_energy_eV_per_atom": -0.299, "band_gap_eV": 0.0, "magnetic_order": "none"}, "measured": ["Measured at an unlisted temperature: a = 3.311 Å (Matsuo et al., Scripta Metallurgica, 1978; COD 1509456). The relaxed volume is 6.3% larger."], "notes_on_the_results": {"notes": ["Relaxed MgAg: space group Pm-3m, 2 atoms in the primitive cell, 19.28 Å³ per atom, 5.69 g/cm³", "Neighbours: Mg has 8 Ag at 2.93 Å and 6 Mg at 3.38 Å. Ag has 8 Mg at 2.93 Å and 6 Ag at 3.38 Å.", "Formation energy: −0.299 eV per atom, from hcp Mg (space group P6_3/mmc) and fcc Ag (space group Fm-3m).", "Magnetism: no moments. No lower state came from starting with parallel spins.", "Band gap (BLYP): none, so it is a metal. The density of states at the Fermi level, averaged over about 0.1 eV, is 0.30 per eV per atom."]}, "run_times": {"this_calculation": ["The learned potential PET-MAD, first guess at the structure, which DFT may not use (2 atoms): 14 s on 4 vCPUs (Intel Xeon).", "BLYP single point, 4 runs (2 atoms): from 1 s (1,372 k-points, light settings) to 3 s (1,372 k-points, spin-polarised, light settings) on 4 vCPUs, summing to 8 s.", "BLYP relaxation, 2 runs (2 atoms): 11 s (2,916 k-points, 5 steps) and 13 s (5,488 k-points, 4 steps) on 4 vCPUs (Intel Xeon).", "BLYP single point with band energies (2 atoms, 1,024 k-points, bands at 190 k-points): 2 s on 4 vCPUs (AMD EPYC).", "Together these used 3.2 vCPU-minutes."]}}